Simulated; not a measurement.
{"formula": "Ca6P3F", "space_group": "Cmc2_1", "property": "band gap", "method": {"name": "HSE06, without phonons or spin–orbit coupling", "program": "dft", "known_error": "In our tests HSE06 left no gap in two magnets that are measured to have one of about 1 eV or more."}, "notes": ["The calculation keeps the crystal's symmetry, so it could miss a gap that needs orbitals or charges to order, or atoms to pair.", "The remaining notes are on the crystal's structure and ground state.", "r²SCAN+rVV10 can give a metal moments that are too large, or that the real one lacks, and can choose the wrong order."], "caution": "The crystal's structure or ground state is in some doubt; see the notes after the results.", "values": {"band_gap_eV": 0.0}, "structure": {"cell": {"a": 11.148, "b": 13.777, "c": 6.712}, "sites": [["Ca", "4a", 0, 0.04, 0], ["Ca", "4a", 0, 0.2235, 0.4961], ["Ca", "8b", 0.1592, 0.2684, 0.0095], ["Ca", "8b", 0.1616, 0.4761, 0.5143], ["P", "4a", 0, 0.3895, 0.2281], ["P", "8b", 0.1762, 0.1062, 0.2953], ["F", "4a", 0, 0.1894, 0.8452]], "relaxed_in": "r²SCAN+rVV10", "starting_structure": "a calculated one from the Alexandria database"}, "ground_state": {"method": "r²SCAN+rVV10", "program": "dft", "energy_above_hull_meV_per_atom": 115, "band_gap_eV": 0.0, "magnetic_order": "ferromagnetic", "kind_of_order_is_decided_in_this_method": false}, "notes_on_the_results": {"notes": ["Neither spin has a gap at the Fermi level in HSE06.", "The remaining notes are on the crystal's structure and ground state.", "The magnetic order is undecided, since a rougher run with opposed spins, which are slight within the atomic spheres, ended near or below parallel spins and wasn't followed up."]}, "run_times": {"this_property": ["HSE06 single point with band energies (20 atoms, 36 k-points, bands at 8 k-points, spin-polarised): 92 s on 32 vCPUs (AMD EPYC)."]}}